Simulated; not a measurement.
{"formula": "Bi2ScS4Br", "space_group": "C2/m", "property": "refractive index and optical absorption", "method": {"name": "r²SCAN+rVV10 by independent particles, moved to HSE06's gap, without excitons, local fields, phonons or spin–orbit coupling", "program": "dft", "known_error": "In our tests on 54 crystals with direct gaps over 1.2 eV, it missed the refractive index measured below the gap by 3% on average, while Abbe numbers were about a quarter too high, and absorption near the edge was often only half the measured."}, "notes": ["Local fields would lower the index and the absorption most for light polarised perpendicular to its layers. In our tests on four layered semiconductors, that index less the one within the layers was 0.2 to 0.6 too high, so a large birefringence may be half the real one, and a small one many times too small or of the wrong sign. If p, d or f levels of Bi form a band edge, spin–orbit coupling mixes them, which can shrink the spread between polarisations.", "The onsets share the error of HSE06's gap. In our tests on 56 compounds of Tl, Pb or Bi, HSE06 without spin–orbit coupling missed the measured gap by 0.5 eV on average, and was usually too wide.", "Coordinates of k are in the reciprocal axes of the conventional cell.", "The remaining notes are on the crystal's structure and ground state.", "Without spin–orbit coupling, the gap in r²SCAN+rVV10 of a compound of Pb, Bi or Po can be far wider than the real one, as it is in PbTe and Bi₂Te₃.", "With spin–orbit coupling a gap in r²SCAN+rVV10 is usually too narrow, so it needn't be nearer the real one than the gap without."], "caution": "Some of these results are doubtful; see the notes after them.", "structure": {"cell": {"a": 12.499, "b": 3.859, "c": 8.808, "beta": 115.72}, "sites": [["Bi", "4i", 0.2134, 0, 0.7383], ["Sc", "2a", 0, 0, 0], ["S", "4i", 0.1585, 0, 0.3097], ["S", "4i", 0.3819, 0, 0.0575], ["Br", "2d", 0, 0.5, 0.5]], "relaxed_in": "r²SCAN+rVV10", "starting_structure": "a calculated one, made by putting other elements into a structure from the Materials Project or the Crystallography Open Database and relaxing it with the learned potential PET-OMat"}, "values": {"refractive_index_at_long_wavelengths": 2.95, "electronic_permittivity": 8.68, "refractive_index_at_589_nm": 3.26, "refractive_index_at_589_nm_by_polarisation": {"at 12° from c": 3.11, "at 38° from a": 3.33, "along b": 3.35}, "birefringence_at_long_wavelengths": 0.196, "birefringence_at_589_nm": 0.243, "abbe_number": null, "onset_of_direct_absorption_at_1_per_μm_eV": 2.73, "onset_above_band_gap_eV": 0.18, "onset_of_direct_absorption_at_10_per_μm_eV": 3.19, "direct_absorption_at_589_nm_per_μm": 0, "efficiency_of_an_ideal_solar_cell_0.5_μm_thick_by_direct_absorption_percent": 7.8}, "ground_state": {"method": "r²SCAN+rVV10", "program": "dft", "energy_above_hull_meV_per_atom": 1, "magnetic_order": "none"}, "notes_on_the_results": {"notes": ["Every transition is moved up by 0.40 eV, which makes the least direct gap 2.63 eV, as in HSE06. The band gap in HSE06 is 2.55 eV, and without phonons nothing is absorbed between the two.", "The transition across r²SCAN+rVV10's least direct gap, at the zone-boundary point k = (1, 0, 0), is allowed: its Kane energy 2|p|²/m is 1.83 eV, as a mean over polarisations. That is summed over the 2 transitions within about 0.03 eV of the lowest.", "Some polarisation reaches 1 per μm at 2.67 eV, and at 3.01 eV all of them do, a spread of 0.34 eV. The first polarisation lies at 8° from a and the last along b, 90° apart.", "Up to 10 eV, the mean ε₂, smoothed by 0.1 eV, has a peak of 18 at 4.3 eV.", "The mean index rises by 0.3207 from 656 to 486 nm, for an Abbe number of 7.1, which doesn't count, since the crystal absorbs at or near those wavelengths.", "Sunlight (AM1.5G) offers 5.6 mA/cm² above the band gap of 2.55 eV, of which a film 500 nm thick on a mirror, with no reflection at its front, absorbs 3.8 by direct transitions. With only the radiative loss of a perfect absorber with that gap, a film's efficiency would be 7.8%.", "Spin–orbit coupling, which is left out, narrows the least direct gap by 0.61 eV, and may move the onsets by as much. The absorption at 589 nm could then be much stronger. A solar cell's efficiency could be far from this one."]}, "run_times": {"this_property": ["HSE06 single point with band energies (8 atoms, 54 k-points, bands at 5 k-points): 18 s on 16 vCPUs (Intel Xeon).", "r²SCAN+rVV10 single point with independent-particle optics (8 atoms, 108 k-points, 77 bands, k·p interpolation between the k-points): 73 s on 4 vCPUs (Intel Xeon).", "r²SCAN+rVV10 single point with independent-particle optics (8 atoms, 108 k-points, 1 k-point for the optics, 20 empty bands): 40 s on 4 vCPUs (Intel Xeon).", "Together these used 12 vCPU-minutes."]}}